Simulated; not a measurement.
{"formula": "Mg3ZnO4", "space_group": "P4/mmm", "property": "shifts of the vibrations at Γ with pressure", "method": {"name": "harmonic modes at Γ, from force constants by perturbation theory in r²SCAN, in cells with 2% less and more volume, with the shape and atoms relaxed", "program": "The DFT code, with our own scripts for the modes and their slopes", "known_error": "In our tests on 14 insulators without moments, half of 62 measured slopes, all under 10 cm⁻¹ per GPa, were met within 0.4, and nine in ten within 1.1."}, "notes": ["A Grüneisen parameter is −d ln ν/d ln V, and a slope is that times the frequency over the bulk modulus, both at zero pressure and 0 K.", "In our tests, two codes' Grüneisen parameters differed by up to 0.15 for lines above 170 cm⁻¹, and mostly by up to 0.4 for those from 90 to 150, and none under 90 was compared. For a line near 90 cm⁻¹ that pressure softens fast, they were −5.9 and −4.4.", "Polar modes are taken at their transverse frequencies.", "The remaining notes are on the crystal's structure and ground state.", "The gap in r²SCAN is typically 20 to 30% too narrow, by our tests."], "values": {"highest_mode_slope_cm-1_per_GPa": 3.3, "highest_mode_gruneisen_parameter": 0.92, "least_gruneisen_parameter_of_modes_from_50_cm-1": 0.43, "modes": [{"frequency_cm-1": 150, "symmetry": "Eu", "allowed_in": "infrared", "gruneisen_parameter": 0.9, "slope_cm-1_per_GPa": 0.8, "kinetic_energy_and_motion": "Zn 59%, Mg 25%, O 15%"}, {"frequency_cm-1": 208, "symmetry": "Eg", "allowed_in": "Raman", "gruneisen_parameter": 0.43, "slope_cm-1_per_GPa": 0.5, "kinetic_energy_and_motion": "Mg 71%, O 29%"}, {"frequency_cm-1": 233, "symmetry": "A2u", "allowed_in": "infrared", "gruneisen_parameter": 2.12, "slope_cm-1_per_GPa": 2.9, "kinetic_energy_and_motion": "Zn 62%, O 24%; stretches Zn–O"}, {"frequency_cm-1": 266, "symmetry": "Eu", "allowed_in": "infrared", "gruneisen_parameter": 0.84, "slope_cm-1_per_GPa": 1.3, "kinetic_energy_and_motion": "Mg 75%, O 22%"}, {"frequency_cm-1": 317, "symmetry": "A1g", "allowed_in": "Raman", "gruneisen_parameter": 2.33, "slope_cm-1_per_GPa": 4.3, "kinetic_energy_and_motion": "Mg 73%, O 27%"}, {"frequency_cm-1": 345, "symmetry": "Eu", "allowed_in": "infrared", "gruneisen_parameter": 2.51, "slope_cm-1_per_GPa": 5.0, "kinetic_energy_and_motion": "O 76%, Mg 20%; stretches Zn–O"}, {"frequency_cm-1": 371, "symmetry": "A2u", "allowed_in": "infrared", "gruneisen_parameter": 2.14, "slope_cm-1_per_GPa": 4.6, "kinetic_energy_and_motion": "Mg 54%, O 45%; stretches Mg–O"}, {"frequency_cm-1": 394, "symmetry": "A2u", "allowed_in": "infrared", "gruneisen_parameter": 1.92, "slope_cm-1_per_GPa": 4.4, "kinetic_energy_and_motion": "Mg 72%, O 27%; stretches Mg–O"}, {"frequency_cm-1": 396, "symmetry": "Eu", "allowed_in": "infrared", "gruneisen_parameter": 2.36, "slope_cm-1_per_GPa": 5.4, "kinetic_energy_and_motion": "O 71%, Mg 28%; stretches Mg–O"}, {"frequency_cm-1": 406, "symmetry": "Eg", "allowed_in": "Raman", "gruneisen_parameter": 2.34, "slope_cm-1_per_GPa": 5.5, "kinetic_energy_and_motion": "O 71%, Mg 29%; stretches Mg–O"}, {"frequency_cm-1": 432, "symmetry": "Eu", "allowed_in": "infrared", "gruneisen_parameter": 2.12, "slope_cm-1_per_GPa": 5.3, "kinetic_energy_and_motion": "O 85%, Mg 15%; stretches Mg–O"}, {"frequency_cm-1": 529, "symmetry": "A2u", "allowed_in": "infrared", "gruneisen_parameter": 1.38, "slope_cm-1_per_GPa": 4.2, "kinetic_energy_and_motion": "O 95%; stretches Mg–O"}, {"frequency_cm-1": 586, "symmetry": "A2u", "allowed_in": "infrared", "gruneisen_parameter": 0.88, "slope_cm-1_per_GPa": 3.0, "kinetic_energy_and_motion": "O 78%, Mg 20%"}, {"frequency_cm-1": 623, "symmetry": "A1g", "allowed_in": "Raman", "gruneisen_parameter": 0.92, "slope_cm-1_per_GPa": 3.3, "kinetic_energy_and_motion": "O 73%, Mg 27%"}], "bulk_modulus_GPa": 173, "percent_change_of_axes_for_1_percent_of_volume": {"a": 0.34, "c": 0.33}}, "structure": {"cell": {"a": 2.987, "c": 8.439}, "sites": [["Mg", "1a", 0, 0, 0], ["Mg", "2h", 0.5, 0.5, 0.2505], ["Zn", "1b", 0, 0, 0.5], ["O", "1c", 0.5, 0.5, 0], ["O", "1d", 0.5, 0.5, 0.5], ["O", "2g", 0, 0, 0.2476]], "relaxed_in": "r²SCAN", "starting_structure": "a calculated one from the Alexandria database"}, "ground_state": {"method": "r²SCAN", "program": "dft", "energy_above_hull_meV_per_atom": 24, "magnetic_order": "none"}, "notes_on_the_results": {"notes": ["A separate calculation of its harmonic spectrum, by frozen waves, found no imaginary mode at its own wavevectors."]}, "run_times": {"this_property": ["r²SCAN relaxation in a fixed cell, 5 runs (8 atoms, 486 k-points): from 7 s (1 step) to 12 s (4 steps) on 4 vCPUs (AMD EPYC), summing to 46 s.", "r²SCAN DFPT Γ-point phonons with their ground state, 3 runs (8 atoms, 128 k-points): 19 to 23 s each on 4 vCPUs (AMD EPYC), summing to 62 s.", "Together these used 7.2 vCPU-minutes."]}}